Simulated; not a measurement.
{"formula": "KMoH2Cl8", "space_group": "P-1", "property": "magnetic ground state among collinear orders", "method": {"name": "r²SCAN+U+rVV10 (U = 2.7 eV on Mo)", "program": "dft", "known_error": "On oxides and halides with a U in our tests, it told rightly whether a magnet has a net moment or is an antiferromagnet in 158 of 184, missed measured ordered moments by 0.3 μB on average, and gave an order to 10 of 11 that really have none. Its competing phases and elements may have used any of our builds. Put on one zero, their energies agreed within 0.13 meV per atom in nine of ten, but about one magnetic run in fifty ended in another state."}, "notes": ["The moments are spins alone, and a site's is that within a sphere whose radius is about 0.4 of its atom's shortest bond. That holds only a third to three quarters of a 4d or 5d ion's spin.", "A label such as Cl3 counts that element's sites, in the structure's order."], "caution": "Some of these results are doubtful; see the notes after them.", "structure": {"cell": {"a": 6.147, "b": 6.844, "c": 7.71, "alpha": 72.32, "beta": 83.74, "gamma": 88.23}, "sites": [["K", "1a", 0, 0, 0], ["Mo", "1g", 0, 0.5, 0.5], ["H", "2i", 0.3415, 0.2827, 0.1894], ["Cl", "2i", 0.195, 0.5702, 0.2011], ["Cl", "2i", 0.1632, 0.1733, 0.5856], ["Cl", "2i", 0.2829, 0.6341, 0.5966], ["Cl", "2i", 0.4116, 0.1129, 0.1581]], "relaxed_in": "r²SCAN+U+rVV10 (U = 2.7 eV on Mo)", "starting_structure": "a calculated one from the Alexandria database"}, "values": {"magnetic_order": "ferromagnetic", "kind_of_order_is_decided_in_this_method": false, "net_moment_μB_per_formula_unit": 1.0, "magnetisation_T": 0.038, "site_moments_μB": {"Mo": 0.76, "Cl3": -0.05}, "list_of_orders": [{"order": "spins opposed in none of the Mo–Mo pairs at 6.15 Å, none at 6.84 Å and all at 7.71 Å", "energy_meV_per_magnetic_atom": -0.1}, {"order": "spins opposed in none of the Mo–Mo pairs at 6.15 Å, all at 6.84 Å and none at 7.71 Å", "energy_meV_per_magnetic_atom": 0.0}, {"order": "parallel spins", "energy_meV_per_magnetic_atom": 0}, {"order": "spins opposed in all of the Mo–Mo pairs at 6.15 Å, none at 6.84 Å and all at 7.71 Å", "energy_meV_per_magnetic_atom": 0.1}]}, "ground_state": {"method": "r²SCAN+U+rVV10", "program": "dft", "energy_above_hull_meV_per_atom": 31}, "notes_on_the_results": {"notes": ["By their coarse meshes of k-points, the list's energies can be several meV off.", "The lowest orders that were compared lie within 1 meV per magnetic atom of each other, so in this method the crystal would order only below about 10 K, if at all, unless other pairs of spins couple more strongly.", "Started from a learned potential's guess instead, DFT relaxes the crystal into another form, with space group P-1 and 23.51 Å³ per atom, which is 15 meV per atom lower, and which the energy above the hull doesn't count. That form is ferromagnetic, with moments of up to 0.77 μB within atomic spheres.", "The magnetic order is undecided, since the lowest states are too close to rank with confidence. One of them has opposed spins and no net moment, and the values are for another.", "No state is clearly lower than this one, of those found from 13 collinear starts. The list's distances and energies, per Mo, are from rougher runs with fewer k-points, on the structure relaxed from parallel spins. With the full k-points, and relaxed only where that promised a gain, the best other state lies 0.1 meV per Mo lower. That is so slight that parallel spins are shown by convention. The gap depends on the order: in r²SCAN+U+rVV10 and on the same k-points, another state, with opposed spins and no net moment, has a gap that is 0.07 eV wider. In the rougher runs, an opposed order at +0.3 meV per Mo has a gap in r²SCAN+U+rVV10 that is 0.17 eV wider than parallel spins'. The list leaves out further states, from +0.1 up.", "The electrons with a U may settle in several states, and this is the lowest that a search found in this cell.", "The gap in r²SCAN+U+rVV10 may be too narrow, but a U on Mo or W can also open a gap in a crystal that is really a metal."]}}